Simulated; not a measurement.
{"formula": "Cu2GeSeS2", "space_group": "Imm2", "property": "Raman spectrum", "method": {"name": "harmonic modes at Γ, from force constants by perturbation theory in r²SCAN", "program": "The DFT code, with our own scripts for the modes and their symmetries", "known_error": "In our tests on 8 metals, half of 23 measured Raman lines were met within 2.1%, but three were 13 to 15% off."}, "notes": ["Only a few kinds of bond are examined in naming a mode's motion, so it may also stretch others.", "The lines' areas aren't calculated.", "The k-points can move a metal's low modes far: in our tests a denser mesh raised one by half in one metal, and made a large imaginary one real in another.", "The remaining notes are on the crystal's structure and ground state.", "r²SCAN puts Cu's and Ag's filled d levels too high, so such a compound's gap is typically 0.6 to 1.1 eV too narrow, and can close."], "caution": "Some of these results are doubtful; see the notes after them.", "structure": {"cell": {"a": 3.83, "b": 11.264, "c": 5.378}, "sites": [["Cu", "4d", 0, 0.323, 0], ["Ge", "2a", 0, 0, 0.057], ["Se", "2b", 0, 0.5, 0.2689], ["S", "4d", 0, 0.1684, 0.2734]], "relaxed_in": "r²SCAN", "starting_structure": "a calculated one, made by putting other elements into a structure from the Materials Project or the Crystallography Open Database and relaxing it with the learned potential PET-OMat"}, "values": {"lines_allowed_by_symmetry": 15, "strongest_line_cm-1": null, "strongest_line_percent_of_area": null, "strongest_line_efficiency_1e-9_per_cm_per_sr": null, "total_efficiency_1e-9_per_cm_per_sr": null, "lines": [{"frequency_cm-1": 68, "symmetry": "A2", "kinetic_energy_and_motion": "Cu 80%, S 20%"}, {"frequency_cm-1": 85, "symmetry": "B1", "kinetic_energy_and_motion": "Cu 37%, Ge 28%, Se 27%"}, {"frequency_cm-1": 88, "symmetry": "B2", "kinetic_energy_and_motion": "Cu 70%, Ge 18%"}, {"frequency_cm-1": 108, "symmetry": "A1", "kinetic_energy_and_motion": "Cu 86%"}, {"frequency_cm-1": 129, "symmetry": "A1", "kinetic_energy_and_motion": "Cu 61%, Se 24%"}, {"frequency_cm-1": 151, "symmetry": "B2", "kinetic_energy_and_motion": "Cu 58%, Se 35%"}, {"frequency_cm-1": 179, "symmetry": "B2", "kinetic_energy_and_motion": "Se 38%, Cu 30%, Ge 24%"}, {"frequency_cm-1": 203, "symmetry": "B1", "kinetic_energy_and_motion": "Ge 51%, Se 49%"}, {"frequency_cm-1": 234, "symmetry": "A1", "kinetic_energy_and_motion": "Se 46%, Ge 38%, S 15%"}, {"frequency_cm-1": 262, "symmetry": "B1", "kinetic_energy_and_motion": "S 73%, Cu 25%; stretches Cu–S"}, {"frequency_cm-1": 268, "symmetry": "B2", "kinetic_energy_and_motion": "S 93%; stretches Cu–S"}, {"frequency_cm-1": 277, "symmetry": "A1", "kinetic_energy_and_motion": "S 79%, Cu 15%; stretches Cu–S"}, {"frequency_cm-1": 281, "symmetry": "A2", "kinetic_energy_and_motion": "S 80%, Cu 20%; stretches Cu–S"}, {"frequency_cm-1": 363, "symmetry": "A1", "kinetic_energy_and_motion": "S 80%, Ge 19%; stretches Ge–S"}, {"frequency_cm-1": 385, "symmetry": "B2", "kinetic_energy_and_motion": "S 70%, Ge 30%; stretches Ge–S"}], "optical_modes_by_where_symmetry_allows_them": {"Raman": "2A2", "Raman and infrared": "5A1 + 3B1 + 5B2"}}, "ground_state": {"method": "r²SCAN", "program": "dft", "energy_above_hull_meV_per_atom": 2, "magnetic_order": "none"}, "notes_on_the_results": {"notes": ["In r²SCAN the crystal has no gap, so any laser would be in resonance.", "A separate calculation of its harmonic spectrum, by frozen waves, found no imaginary mode at its own wavevectors."]}, "run_times": {"this_property": ["r²SCAN DFPT Γ-point phonons with their ground state (6 atoms, 960 k-points): 7.7 min on 16 vCPUs (AMD EPYC)."]}}